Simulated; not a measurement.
{"formula": "Tl2InVCl6", "space_group": "P-1", "property": "magnetocrystalline anisotropy and orbital moments", "method": {"name": "r²SCAN with spin–orbit coupling, in the projected form, by second variation", "program": "dft", "known_error": "Our tests hardly cover such a crystal, and so don't give its error. r²SCAN has no unique form for spins that can tilt. On 60 random magnets with small cells, in the DFT code but with older PAW data and coarser k-meshes, the spin–orbit part in its multicollinear form, which we trust less, differed from the projected form's by a median of 21%, and had the other sign for 6. In the projected form, second variation came within 10% of self-consistent runs for 56 of the 58 of those that had both."}, "notes": ["These values belong to the calculated collinear order, which may well not be the real one, and another order would have others.", "Spin–orbit coupling is added to the collinear state by second variation. In r²SCAN the spin moments within atomic spheres are V ±1.74 μB. This calculation leaves out the U, so its moments and gap differ from the ground state's. Without spin–orbit coupling, and on a rough k-mesh, the gap is about 0.7 eV.", "With so heavy an element, second variation can be a third off a self-consistent result.", "The remaining notes are on the crystal's structure and ground state.", "The crystal's structure is within 0.1 Å of space group R-3.", "In our tests on five chlorides and bromides, the gap in r²SCAN with a U was up to 1.5 eV too narrow.", "r²SCAN+U+rVV10 can choose the wrong magnetic order, or give one to a crystal that really has none.", "With a U, an order of the d orbitals can distort a crystal far more than it really does."], "caution": "Some of these results are doubtful; see the notes after them.", "structure": {"cell": {"a": 6.877, "b": 6.949, "c": 6.952, "alpha": 68.17, "beta": 68.23, "gamma": 68.52}, "sites": [["Tl", "2i", 0.2476, 0.2514, 0.2484], ["In", "1a", 0, 0, 0], ["V", "1h", 0.5, 0.5, 0.5], ["Cl", "2i", 0.1869, 0.6806, 0.3665], ["Cl", "2i", 0.3129, 0.6313, 0.8131], ["Cl", "2i", 0.3707, 0.1857, 0.6819]], "relaxed_in": "r²SCAN+U+rVV10 (U = 1 eV on V)", "starting_structure": "a calculated one from the Alexandria database"}, "values": {"anisotropy_constant_MJ_per_m3": 0.0031, "anisotropy_energy_meV_per_magnetic_atom": 0.0053, "easy_axis": "[0.48 0.21 1]", "hard_axis": "[1 −0.03 −0.71]", "direction_is_clear_of_the_known_error": false, "orbital_moments_μB": {"spins along [0.48 0.21 1]": {"V": -0.035}, "spins along [−0.29 1 −0.39]": {"V": -0.033}}}, "ground_state": {"method": "r²SCAN+U+rVV10", "program": "dft", "energy_above_hull_meV_per_atom": 99, "magnetic_order": "antiferromagnetic"}, "notes_on_the_results": {"notes": ["In the calculated order, spins are parallel out to 6.88 Å, and opposed in half of the V–V pairs at 6.95 Å and in all at 7.76 Å. The real crystal's pattern can be another.", "These values may be far off, even in sign, since it is an insulator whose V has 2 of one spin's d orbitals, and none of the other's, over 80% full.", "The easiest direction comes out as [0.48 0.21 1]. Spins along [−0.29 1 −0.39] cost 0.0053 meV per magnetic atom more, and along [1 −0.03 −0.71], the hardest, 0.1098. The barrier between the first two is K = 0.0031 MJ/m³. K is less than semilocal functionals usually miss by in an insulator, so which direction is easier isn't settled.", "In meV per magnetic atom, the energy along [−0.29 1 −0.39] less that along [0.48 0.21 1] is made of +0.0066 from spin–orbit coupling in second variation and −0.0013 from the dipolar fields between the atoms (without a sample's shape). Half the change in each element's spin–orbit energy is Tl +0.0035, In +0.0010, V +0.0089, Cl −0.0068. That splits what two elements cause together equally between them, and would add up to the first part if second order were exact.", "Orbital moments are means over a site's atoms, projected on orthogonalised (Löwdin) atomic orbitals, in second variation, and positive where parallel to the atom's spin.", "The dipolar part is summed over the spin density of the run without spin–orbit coupling. It leaves out each atom's field on itself, taking an atom to be all the points that lie nearest to it. With touching spheres as the atoms, it would be −0.0009 meV per magnetic atom, in place of −0.0013.", "In its projected form, r²SCAN sees the spin density only along the direction that is being tested, so a tilt of the spins away from that direction has no exchange field.", "The finest k-mesh has 256 points, with a smearing of 0.05 eV. The directions are compared by their free energies at that smearing. The PAW data and the cutoff, of 429 eV, are the defaults of the DFT code.", "The anisotropy is for 0 K, and includes the dipolar energy. We haven't tested the orbital moments against measurements. The anisotropy belongs to the distorted crystal, and can be quite different in space group R-3, with which the relaxation began.", "The remaining notes are on the crystal's structure and ground state.", "The crystal's relaxation began in space group R-3 with 10 atoms in the primitive cell, and didn't keep that symmetry."]}, "run_times": {"this_property": ["r²SCAN single point, 2 runs (20 atoms, spin-polarised): 34 s (18 k-points) and 50 s (32 k-points) on 8 vCPUs (Intel Xeon).", "NumPy and SciPy, dipolar sum over the spin density: 9 s on 8 vCPUs (Intel Xeon).", "r²SCAN single point with force-theorem magnetic anisotropy, continued from the converged state, 2 runs (20 atoms, 32 k-points, spin-polarised): 53 s and 3.5 min (256-point k-mesh for the non-self-consistent bands) on 8 vCPUs (Intel Xeon).", "Together these used 47 vCPU-minutes."]}}